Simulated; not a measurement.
{"material": "VRh₃ on c-BN(001)", "family": "contacts to nitride semiconductors", "design": {"semiconductor": "c-BN", "face": "(001)", "contact": "VRh3"}, "name": "VRh₃ on c-BN(001)", "semiconductor": "c-BN", "semiconductor_face": "(001)", "contact": "VRh3", "contact_structure": "relaxed from COD 1523066", "contact_space_group": "Pm-3m", "spin": "none, so any magnetic order is left out", "terminating_element": null, "segregated_element": null, "method": "Periodic cells of alternating semiconductor and contact, each with two interfaces and its own orientation of the contact, which takes the strain. The learned potential PET-MAD chose each cell's endings and arrangement. Our DFT code then relaxed all but the semiconductor's middle in r²SCAN (PAW, 480 eV). A barrier joins r²SCAN's Fermi level to the bulk's HSE06 band edges through the electrostatic potential in that middle, with spin–orbit coupling in the valence edge. It and the interface energy are means of the cell's two interfaces. The interface energy is against the bulk semiconductor and the strained contact, whose strain energy is the learned potential's, at the chemical potentials given, which are in the middle of any range that is left free, and against the pure element for any added atoms. That with no reservoir has each cell at the potentials that favour it least, of those that the two crystals allow. A relaxation has settled once its forces are under 0.12 eV/Å and the next step promises under 0.03 eV, or once they are under 0.35 eV/Å and two steps have gained under 0.03 eV.", "check_against_measurements": {"summary": "This method failed its comparison with measurements on such contacts. Against published electron barriers of 13 contacts on GaN and AlN, it was 1.16 eV off (root mean square), though studies of n-type and p-type layers differ by more than that among themselves. Within one study, the difference between two contacts was 1.00 eV off, which is worse than the 0.42 eV of predicting none. AlGaN₂, BN, most compounds and interface energies are unchecked. That comparison came before the search was made to favour stoichiometric faces, and a rerun of most of its cases was still worse than predicting none. The calculated gaps of GaN and AlN are 3.15 and 5.61 eV, against a measured 3.43 (Liu et al., MRS Proceedings) and 6.02 (Physical Review B 82, 075208, 2010). So these values are this method's, and aren't known to be a real contact's.", "properties": {}}, "notes": ["every interface is clean and at 0 K; the search lets the outer 3 to 4 Å of each crystal mix, which for a reactive metal can take up most or all of the contact, as that may be only 11 Å thick", "the search is short and can miss the lowest arrangement, and the barriers have no image lowering or band bending", "the k-mesh is shifted to leave out the zone's centre, so states at a band's very edge aren't sampled; a negative barrier means that the Fermi level lies in the band, and its size is rough", "VASP supplied the band edges' small steps from the k-mesh to the true extrema, and the spin–orbit shift", "in choosing the cells, any more or less N than a stoichiometric face has was priced at whichever end of the semiconductor's range of chemical potentials favours it least"], "electron_barrier_eV": 3.41, "hole_barrier_eV": 2.37, "hse06_band_gap_eV": 5.78, "interface_energy_J_per_m2": 3.84, "interface_energy_with_no_reservoir_J_per_m2": 4.12, "values_are": "means over the cells", "cells_without_a_result": 0, "barrier_standard_error_eV": 0.28, "barrier_standard_error_is": "from the difference between a cell's two interfaces", "chemical_potentials_against_the_elements_eV": {"B": -1.32, "N": -1.32, "V": -0.83, "Rh": -0.28}, "cells": [{"contact_face": "(100)", "contact_strains_percent": [-4.2, -4.2], "area_angstrom2": 26.1, "formula": "B44N44Rh20V8", "electron_barrier_eV": 3.54, "hole_barrier_eV": 2.24, "interface_energy_J_per_m2": 3.57, "k_mesh": [6, 6, 1], "largest_force_eV_per_angstrom": 0.319, "relaxation_settled": true, "thickest_mixed_layer_angstrom": 0.0, "contact_atoms": 28, "contact_atoms_over_3.6_angstrom_from_the_semiconductors": 18, "structure_from_the_learned_potential": {"lattice_angstrom": [[5.11, 0.0, 0.0], [0.0, 5.11, 0.0], [0.71, -1.027, 34.293]], "species": ["Rh", "Rh", "Rh", "Rh", "V", "V", "Rh", "Rh", "N", "N", "B", "B", "B", "B", "N", "N", "N", "N", "B", "B", "B", "B", "N", "N", "N", "N", "B", "B", "B", "B", "N", "N", "N", "N", "B", "B", "B", "B", "N", "N", "N", "N", "B", "B", "B", "B", "N", "N", "N", "N", "B", "B", "B", "B", "N", "N", "N", "N", "B", "B", "B", "B", "N", "N", "N", "N", "B", "B", "B", "B", "N", "N", "N", "N", "B", "B", "B", "B", "N", "N", "N", "N", "B", "B", "B", "B", "N", "N", "N", "N", "B", "B", "B", "B", "N", "N", "Rh", "Rh", "V", "V", "Rh", "Rh", "Rh", "Rh", "V", "V", "Rh", "Rh", "Rh", "Rh", "Rh", "Rh", "V", "V", "Rh", "Rh"], "cartesian_positions_angstrom": [[1.237, 1.022, -13.273], [3.785, 1.01, -13.276], [1.242, 3.591, -13.263], [3.807, 3.577, -13.255], [-0.037, 0.36, -11.368], [2.52, 2.127, -11.499], [5.11, 3.266, -10.758], [2.56, 4.443, -10.852], [-0.007, 1.324, -9.807], [2.55, 1.244, -9.836], [3.835, 3.831, -9.046], [1.269, 3.828, -9.044], [3.82, 1.282, -8.99], [1.279, 1.284, -8.991], [3.814, 2.58, -8.114], [1.298, 2.58, -8.108], [1.264, 5.086, -8.121], [3.842, 5.085, -8.121], [5.11, 2.578, -7.206], [2.554, 5.092, -7.205], [2.557, 2.568, -7.194], [-0.001, 5.095, -7.2], [-0.006, 1.283, -6.326], [2.554, 1.276, -6.316], [2.554, 3.83, -6.298], [5.108, 3.834, -6.298], [3.833, 1.276, -5.409], [1.273, 1.28, -5.411], [1.277, 3.832, -5.401], [3.832, 3.837, -5.397], [3.836, 2.552, -4.51], [1.277, 0.002, -4.509], [1.279, 2.555, -4.508], [3.834, 5.116, -4.505], [2.559, 2.552, -3.605], [2.556, 0.003, -3.604], [5.113, 2.552, -3.604], [5.111, 0.004, -3.603], [2.555, 3.832, -2.71], [2.555, 1.278, -2.71], [5.11, 3.832, -2.71], [5.11, 1.278, -2.71], [3.832, 1.278, -1.807], [3.832, 3.832, -1.807], [1.278, 1.278, -1.807], [1.278, 3.832, -1.807], [3.832, 2.555, -0.903], [3.832, 5.11, -0.903], [1.278, 2.555, -0.903], [1.278, 5.11, -0.903], [0.0, 0.0, 0.0], [0.0, 2.555, 0.0], [2.555, 0.0, 0.0], [2.555, 2.555, 0.0], [0.0, 1.278, 0.903], [0.0, 3.832, 0.903], [2.555, 1.278, 0.903], [2.555, 3.832, 0.903], [1.278, 3.832, 1.807], [1.278, 1.278, 1.807], [3.832, 3.832, 1.807], [3.832, 1.278, 1.807], [1.278, 5.11, 2.71], [1.278, 2.555, 2.71], [3.832, 5.11, 2.71], [3.832, 2.555, 2.71], [2.559, 2.553, 3.603], [2.558, 0.001, 3.604], [-0.002, 2.558, 3.606], [-0.002, -0.002, 3.607], [2.553, 3.834, 4.508], [2.555, 1.273, 4.51], [5.111, 1.274, 4.513], [-0.006, 3.836, 4.514], [1.283, 1.277, 5.406], [1.278, 3.832, 5.403], [3.827, 3.835, 5.415], [3.829, 1.271, 5.412], [1.282, -0.002, 6.314], [1.282, 2.554, 6.312], [3.827, 2.551, 6.326], [3.823, -0.001, 6.332], [0.013, 2.561, 7.196], [0.01, 5.115, 7.194], [2.541, 2.557, 7.228], [2.541, 0.002, 7.224], [0.019, 1.281, 8.09], [0.018, 3.84, 8.09], [2.54, 3.84, 8.151], [2.535, 1.275, 8.158], [3.864, 1.284, 8.997], [3.862, 3.842, 8.991], [1.252, 3.832, 9.042], [1.246, 1.271, 9.046], [3.964, 0.008, 9.884], [3.963, 2.56, 9.881], [0.836, 0.003, 10.743], [0.838, 2.553, 10.737], [3.23, 3.839, 11.273], [3.228, 1.288, 11.306], [4.514, 2.528, 13.139], [4.514, -0.033, 13.155], [1.918, 2.537, 13.175], [1.916, -0.033, 13.191], [3.226, 1.234, 14.926], [0.681, 3.853, 15.238], [0.667, 1.288, 15.156], [3.231, 3.788, 15.116], [4.498, 2.534, 17.122], [1.956, -0.01, 17.082], [4.503, -0.01, 17.088], [1.958, 2.535, 17.116], [3.234, 1.383, 19.154], [0.675, 3.772, 18.903], [0.675, 1.238, 19.082], [3.226, 3.866, 19.067]]}, "structure_relaxed_in_r2scan": {"lattice_angstrom": [[5.11, 0.0, 0.0], [0.0, 5.11, 0.0], [0.666, -1.046, 34.317]], "species": ["Rh", "Rh", "Rh", "Rh", "V", "V", "Rh", "Rh", "N", "N", "B", "B", "B", "B", "N", "N", "N", "N", "B", "B", "B", "B", "N", "N", "N", "N", "B", "B", "B", "B", "N", "N", "N", "N", "B", "B", "B", "B", "N", "N", "N", "N", "B", "B", "B", "B", "N", "N", "N", "N", "B", "B", "B", "B", "N", "N", "N", "N", "B", "B", "B", "B", "N", "N", "N", "N", "B", "B", "B", "B", "N", "N", "N", "N", "B", "B", "B", "B", "N", "N", "N", "N", "B", "B", "B", "B", "N", "N", "N", "N", "B", "B", "B", "B", "N", "N", "Rh", "Rh", "V", "V", "Rh", "Rh", "Rh", "Rh", "V", "V", "Rh", "Rh", "Rh", "Rh", "Rh", "Rh", "V", "V", "Rh", "Rh"], "cartesian_positions_angstrom": [[1.268, 1.033, -13.287], [3.828, 1.037, -13.291], [1.278, 3.588, -13.254], [3.824, 3.593, -13.26], [-0.006, 0.344, -11.388], [2.55, 2.118, -11.499], [5.11, 3.251, -10.772], [2.553, 4.453, -10.88], [-0.001, 1.299, -9.827], [2.557, 1.237, -9.844], [3.846, 3.83, -9.05], [1.264, 3.83, -9.049], [3.827, 1.274, -9.017], [1.284, 1.271, -9.02], [3.822, 2.577, -8.124], [1.289, 2.574, -8.126], [1.267, 5.083, -8.124], [3.838, 5.082, -8.126], [5.111, 2.569, -7.224], [2.554, 5.093, -7.224], [2.556, 2.567, -7.22], [-0.002, 5.094, -7.219], [-0.004, 1.277, -6.329], [2.557, 1.275, -6.328], [2.558, 3.831, -6.307], [5.112, 3.83, -6.308], [3.831, 1.277, -5.425], [1.278, 1.276, -5.43], [1.28, 3.835, -5.414], [3.835, 3.832, -5.412], [3.836, 2.551, -4.514], [1.278, 0.003, -4.511], [1.279, 2.554, -4.516], [3.831, 5.113, -4.513], [2.558, 2.553, -3.619], [2.556, 0.001, -3.615], [5.113, 2.553, -3.617], [5.11, 0.002, -3.617], [2.555, 3.832, -2.71], [2.555, 1.278, -2.71], [5.11, 3.832, -2.71], [5.11, 1.278, -2.71], [3.832, 1.278, -1.807], [3.832, 3.832, -1.807], [1.278, 1.278, -1.807], [1.278, 3.832, -1.807], [3.832, 2.555, -0.903], [3.832, 5.11, -0.903], [1.278, 2.555, -0.903], [1.278, 5.11, -0.903], [0.0, 0.0, 0.0], [0.0, 2.555, 0.0], [2.555, 0.0, 0.0], [2.555, 2.555, 0.0], [0.0, 1.278, 0.903], [0.0, 3.832, 0.903], [2.555, 1.278, 0.903], [2.555, 3.832, 0.903], [1.278, 3.832, 1.807], [1.278, 1.278, 1.807], [3.832, 3.832, 1.807], [3.832, 1.278, 1.807], [1.278, 5.11, 2.71], [1.278, 2.555, 2.71], [3.832, 5.11, 2.71], [3.832, 2.555, 2.71], [2.558, 2.556, 3.614], [2.556, 0.004, 3.611], [-0.001, 2.561, 3.619], [0.0, 0.007, 3.613], [2.555, 3.836, 4.507], [2.559, 1.28, 4.509], [5.111, 1.282, 4.513], [0.003, 3.842, 4.512], [1.285, 1.289, 5.41], [1.284, 3.845, 5.417], [3.83, 3.837, 5.42], [3.832, 1.284, 5.419], [1.284, 0.015, 6.309], [1.283, 2.564, 6.31], [3.828, 2.559, 6.322], [3.825, 0.007, 6.323], [0.009, 2.563, 7.204], [0.012, 5.117, 7.205], [2.548, 2.567, 7.233], [2.544, 0.006, 7.235], [0.014, 1.286, 8.088], [0.016, 3.838, 8.098], [2.545, 3.842, 8.155], [2.544, 1.285, 8.148], [3.868, 1.284, 9.002], [3.867, 3.839, 8.998], [1.255, 3.842, 9.058], [1.254, 1.277, 9.034], [3.961, 0.008, 9.885], [3.961, 2.559, 9.884], [0.859, 0.015, 10.742], [0.863, 2.552, 10.733], [3.2, 3.839, 11.26], [3.209, 1.286, 11.315], [4.494, 2.544, 13.151], [4.492, -0.021, 13.161], [1.903, 2.556, 13.201], [1.902, -0.019, 13.206], [3.21, 1.255, 14.899], [0.649, 3.846, 15.253], [0.649, 1.279, 15.166], [3.2, 3.814, 15.136], [4.486, 2.548, 17.118], [1.934, 0.001, 17.117], [4.488, -0.001, 17.118], [1.937, 2.549, 17.119], [3.214, 1.356, 19.123], [0.654, 3.801, 18.892], [0.666, 1.268, 19.122], [3.211, 3.831, 19.104]]}}, {"contact_face": "(110)", "contact_strains_percent": [1.6, -4.2], "area_angstrom2": 39.2, "formula": "B51N51Rh32V12", "electron_barrier_eV": 3.28, "hole_barrier_eV": 2.51, "interface_energy_J_per_m2": 4.11, "rough_electron_barriers_at_the_semiconductors_upper_and_lower_faces_from_the_field_in_its_middle_eV": [2.71, 3.85], "k_mesh": [6, 4, 1], "largest_force_eV_per_angstrom": 0.152, "relaxation_settled": true, "thickest_mixed_layer_angstrom": 0.0, "contact_atoms": 44, "contact_atoms_over_3.6_angstrom_from_the_semiconductors": 28, "structure_from_the_learned_potential": {"lattice_angstrom": [[5.11, 0.0, 0.0], [0.0, 7.665, 0.0], [1.012, -1.061, 30.691]], "species": ["V", "V", "Rh", "Rh", "Rh", "Rh", "Rh", "Rh", "Rh", "V", "V", "B", "B", "B", "N", "N", "N", "N", "N", "N", "B", "B", "B", "B", "B", "B", "N", "N", "N", "N", "N", "N", "B", "B", "B", "B", "B", "B", "N", "N", "N", "N", "N", "N", "B", "B", "B", "B", "B", "B", "N", "N", "N", "N", "N", "N", "B", "B", "B", "B", "B", "B", "N", "N", "N", "N", "N", "N", "B", "B", "B", "B", "B", "B", "N", "N", "N", "N", "N", "N", "B", "B", "B", "B", "B", "B", "N", "N", "N", "N", "N", "N", "B", "B", "B", "B", "B", "B", "N", "N", "N", "N", "N", "N", "B", "B", "B", "B", "B", "B", "N", "N", "N", "Rh", "Rh", "Rh", "V", "V", "Rh", "Rh", "Rh", "Rh", "Rh", "V", "V", "Rh", "Rh", "Rh", "Rh", "Rh", "V", "V", "Rh", "Rh", "Rh", "Rh", "Rh", "Rh", "V", "V", "Rh", "Rh", "Rh", "Rh", "Rh", "Rh"], "cartesian_positions_angstrom": [[2.551, 6.561, -10.518], [2.546, 2.948, -10.482], [5.104, 6.638, -10.481], [5.105, 2.845, -10.385], [3.77, 0.849, -9.178], [1.331, 0.841, -9.175], [3.842, 4.852, -8.906], [1.266, 4.86, -8.91], [2.544, 2.723, -7.85], [0.008, 2.602, -7.792], [5.102, 7.373, -7.748], [2.554, 0.095, -7.269], [2.554, 5.13, -7.203], [-0.002, 5.03, -7.163], [2.556, 6.434, -6.404], [-0.001, 1.227, -6.359], [2.555, 1.243, -6.329], [5.11, 3.845, -6.259], [2.554, 3.97, -6.249], [-0.0, 6.254, -6.233], [1.27, 1.278, -5.468], [3.839, 1.279, -5.466], [1.28, 6.378, -5.398], [3.832, 6.378, -5.395], [3.825, 3.84, -5.392], [1.285, 3.841, -5.392], [3.833, 7.663, -4.519], [1.278, 7.663, -4.522], [3.829, 2.548, -4.52], [1.281, 2.547, -4.523], [1.291, 5.118, -4.484], [3.819, 5.117, -4.481], [2.555, 0.002, -3.615], [2.555, 2.547, -3.618], [2.555, 5.111, -3.588], [5.112, 0.002, -3.616], [5.112, 2.551, -3.62], [5.112, 5.118, -3.595], [2.555, 1.278, -2.71], [2.555, 3.832, -2.71], [2.555, 6.387, -2.71], [5.11, 1.278, -2.71], [5.11, 3.832, -2.71], [5.11, 6.387, -2.71], [3.832, 6.387, -1.807], [3.832, 1.278, -1.807], [3.832, 3.832, -1.807], [1.278, 6.387, -1.807], [1.278, 1.278, -1.807], [1.278, 3.832, -1.807], [3.832, 7.665, -0.903], [3.832, 2.555, -0.903], [3.832, 5.11, -0.903], [1.278, 7.665, -0.903], [1.278, 2.555, -0.903], [1.278, 5.11, -0.903], [0.0, 5.11, 0.0], [0.0, 0.0, 0.0], [0.0, 2.555, 0.0], [2.555, 5.11, 0.0], [2.555, 0.0, 0.0], [2.555, 2.555, 0.0], [0.0, 6.387, 0.903], [0.0, 1.278, 0.903], [0.0, 3.832, 0.903], [2.555, 6.387, 0.903], [2.555, 1.278, 0.903], [2.555, 3.832, 0.903], [1.278, 3.832, 1.807], [1.278, 6.387, 1.807], [1.278, 1.278, 1.807], [3.832, 3.832, 1.807], [3.832, 6.387, 1.807], [3.832, 1.278, 1.807], [1.278, 5.11, 2.71], [1.278, 7.665, 2.71], [1.278, 2.555, 2.71], [3.832, 5.11, 2.71], [3.832, 7.665, 2.71], [3.832, 2.555, 2.71], [2.554, 2.552, 3.602], [2.555, 5.11, 3.604], [2.552, 0.001, 3.602], [0.002, 2.552, 3.6], [0.001, 5.112, 3.6], [0.003, -0.002, 3.601], [2.553, 3.827, 4.508], [5.113, 1.275, 4.513], [5.107, 6.388, 4.512], [0.006, 3.829, 4.504], [2.545, 6.395, 4.517], [2.557, 1.274, 4.52], [3.837, 3.83, 5.375], [3.827, 6.416, 5.39], [1.277, 1.26, 5.403], [1.28, 3.834, 5.403], [3.841, 1.243, 5.4], [1.267, 6.396, 5.408], [3.823, 5.113, 6.262], [3.87, 2.543, 6.314], [1.256, -0.0, 6.32], [1.298, 2.581, 6.32], [1.27, 5.077, 6.338], [3.828, 0.011, 6.344], [5.07, 5.217, 7.154], [2.582, 2.434, 7.176], [2.574, 5.185, 7.194], [0.053, 2.494, 7.195], [5.11, 7.64, 7.267], [2.506, 7.656, 7.265], [2.485, 1.264, 8.066], [5.003, 6.379, 8.076], [2.503, 6.37, 8.081], [3.884, 3.762, 8.408], [0.58, 1.668, 9.029], [1.119, 5.598, 9.49], [3.68, 5.929, 9.494], [3.388, 1.614, 9.688], [2.339, 3.626, 10.737], [4.825, 7.538, 10.888], [4.894, 3.716, 10.9], [2.206, 7.561, 10.952], [3.532, 5.603, 12.202], [1.03, 1.9, 12.11], [0.978, 5.52, 12.221], [3.586, 1.76, 12.282], [2.266, 3.679, 13.504], [2.302, 7.518, 13.584], [4.822, 3.706, 13.57], [4.858, 7.483, 13.537], [3.573, 5.628, 14.834], [3.554, 1.755, 14.911], [1.02, 5.596, 14.902], [0.995, 1.772, 14.869], [4.85, 3.694, 16.241], [4.834, 7.508, 16.205], [2.294, 3.68, 16.209], [2.279, 7.518, 16.228], [1.005, 5.631, 17.587], [1.012, 1.742, 17.522], [3.558, 5.598, 17.589], [3.567, 1.773, 17.552], [2.278, 3.658, 18.917], [2.284, 7.543, 18.889], [4.834, 3.659, 18.937], [4.846, 7.539, 18.879]]}, "structure_relaxed_in_r2scan": {"lattice_angstrom": [[5.11, 0.0, 0.0], [0.0, 7.665, 0.0], [0.982, -1.06, 30.694]], "species": ["V", "V", "Rh", "Rh", "Rh", "Rh", "Rh", "Rh", "Rh", "V", "V", "B", "B", "B", "N", "N", "N", "N", "N", "N", "B", "B", "B", "B", "B", "B", "N", "N", "N", "N", "N", "N", "B", "B", "B", "B", "B", "B", "N", "N", "N", "N", "N", "N", "B", "B", "B", "B", "B", "B", "N", "N", "N", "N", "N", "N", "B", "B", "B", "B", "B", "B", "N", "N", "N", "N", "N", "N", "B", "B", "B", "B", "B", "B", "N", "N", "N", "N", "N", "N", "B", "B", "B", "B", "B", "B", "N", "N", "N", "N", "N", "N", "B", "B", "B", "B", "B", "B", "N", "N", "N", "N", "N", "N", "B", "B", "B", "B", "B", "B", "N", "N", "N", "Rh", "Rh", "Rh", "V", "V", "Rh", "Rh", "Rh", "Rh", "Rh", "V", "V", "Rh", "Rh", "Rh", "Rh", "Rh", "V", "V", "Rh", "Rh", "Rh", "Rh", "Rh", "Rh", "V", "V", "Rh", "Rh", "Rh", "Rh", "Rh", "Rh"], "cartesian_positions_angstrom": [[2.558, 6.534, -10.524], [2.554, 2.963, -10.409], [5.115, 6.626, -10.493], [5.112, 2.821, -10.433], [3.785, 0.825, -9.167], [1.326, 0.819, -9.154], [3.846, 4.817, -8.936], [1.27, 4.815, -8.94], [2.556, 2.703, -7.841], [0.003, 2.635, -7.822], [5.102, 7.378, -7.739], [2.553, 0.101, -7.278], [2.557, 5.124, -7.212], [0.002, 5.043, -7.163], [2.556, 6.43, -6.41], [-0.0, 1.237, -6.372], [2.555, 1.239, -6.332], [5.112, 3.856, -6.262], [2.556, 3.967, -6.259], [0.002, 6.265, -6.232], [1.268, 1.277, -5.475], [3.843, 1.279, -5.475], [1.283, 6.38, -5.402], [3.83, 6.38, -5.403], [3.828, 3.84, -5.403], [1.285, 3.842, -5.402], [3.833, 7.661, -4.529], [1.276, 7.66, -4.526], [3.83, 2.552, -4.529], [1.279, 2.552, -4.531], [1.29, 5.118, -4.483], [3.821, 5.116, -4.485], [2.556, 0.003, -3.622], [2.554, 2.547, -3.626], [2.556, 5.109, -3.594], [5.109, 0.001, -3.622], [5.11, 2.551, -3.628], [5.11, 5.117, -3.601], [2.555, 1.278, -2.71], [2.555, 3.832, -2.71], [2.555, 6.387, -2.71], [5.11, 1.278, -2.71], [5.11, 3.832, -2.71], [5.11, 6.387, -2.71], [3.832, 6.387, -1.807], [3.832, 1.278, -1.807], [3.832, 3.832, -1.807], [1.278, 6.387, -1.807], [1.278, 1.278, -1.807], [1.278, 3.832, -1.807], [3.832, 7.665, -0.903], [3.832, 2.555, -0.903], [3.832, 5.11, -0.903], [1.278, 7.665, -0.903], [1.278, 2.555, -0.903], [1.278, 5.11, -0.903], [0.0, 5.11, 0.0], [0.0, 0.0, 0.0], [0.0, 2.555, 0.0], [2.555, 5.11, 0.0], [2.555, 0.0, 0.0], [2.555, 2.555, 0.0], [0.0, 6.387, 0.903], [0.0, 1.278, 0.903], [0.0, 3.832, 0.903], [2.555, 6.387, 0.903], [2.555, 1.278, 0.903], [2.555, 3.832, 0.903], [1.278, 3.832, 1.807], [1.278, 6.387, 1.807], [1.278, 1.278, 1.807], [3.832, 3.832, 1.807], [3.832, 6.387, 1.807], [3.832, 1.278, 1.807], [1.278, 5.11, 2.71], [1.278, 7.665, 2.71], [1.278, 2.555, 2.71], [3.832, 5.11, 2.71], [3.832, 7.665, 2.71], [3.832, 2.555, 2.71], [2.554, 2.555, 3.61], [2.554, 5.11, 3.61], [2.552, 0.001, 3.608], [0.0, 2.557, 3.608], [0.001, 5.112, 3.607], [0.002, -0.003, 3.607], [2.553, 3.83, 4.513], [5.112, 1.277, 4.512], [5.111, 6.388, 4.517], [0.001, 3.834, 4.509], [2.545, 6.394, 4.516], [2.552, 1.277, 4.52], [3.836, 3.836, 5.393], [3.828, 6.416, 5.404], [1.275, 1.259, 5.416], [1.274, 3.833, 5.42], [3.835, 1.249, 5.41], [1.27, 6.393, 5.43], [3.828, 5.116, 6.272], [3.858, 2.552, 6.32], [1.261, 0.001, 6.324], [1.293, 2.577, 6.329], [1.272, 5.071, 6.351], [3.829, 0.016, 6.339], [5.077, 5.206, 7.183], [2.569, 2.442, 7.192], [2.579, 5.173, 7.22], [0.046, 2.445, 7.2], [5.111, 7.67, 7.276], [2.517, 7.661, 7.266], [2.476, 1.269, 8.068], [5.015, 6.396, 8.071], [2.509, 6.38, 8.074], [3.876, 3.735, 8.421], [0.541, 1.608, 9.038], [1.132, 5.608, 9.493], [3.701, 5.91, 9.438], [3.338, 1.592, 9.697], [2.342, 3.628, 10.758], [4.831, 7.506, 10.887], [4.908, 3.729, 10.896], [2.21, 7.542, 10.937], [3.513, 5.579, 12.196], [1.035, 1.886, 12.059], [0.952, 5.517, 12.264], [3.592, 1.739, 12.287], [2.261, 3.65, 13.518], [2.285, 7.494, 13.586], [4.816, 3.681, 13.557], [4.834, 7.46, 13.541], [3.548, 5.609, 14.82], [3.529, 1.738, 14.94], [0.994, 5.575, 14.91], [0.982, 1.75, 14.873], [4.828, 3.663, 16.233], [4.812, 7.492, 16.208], [2.276, 3.66, 16.204], [2.261, 7.499, 16.23], [0.986, 5.619, 17.628], [0.989, 1.717, 17.501], [3.54, 5.577, 17.568], [3.547, 1.751, 17.569], [2.256, 3.64, 18.907], [2.267, 7.511, 18.907], [4.821, 3.643, 18.924], [4.83, 7.504, 18.887]]}}], "notes_on_the_results": {"notes": ["the search could add or remove atoms at the chemical potentials given, as if from a reservoir, and the interface energy includes what that gained; had the two crystals been their only source, with pure elements left over, the same cells would give 4.12 J/m², or less if those elements reacted in turn"]}, "run_times": ["structure search with the learned potential PET-MAD, 2 runs (116 to 146 atoms): 465 to 967 s each on 16 vCPUs (AMD EPYC, Intel Xeon).", "r²SCAN relaxation in our DFT code, 2 runs (116 to 146 atoms): 188 to 426 s each on 16 vCPUs (Intel Xeon).", "r²SCAN single point in our DFT code (116 atoms): 380 s on 16 vCPUs (AMD EPYC).", "r²SCAN single point in our DFT code (146 atoms): 95 s on 16 vCPUs (AMD EPYC)."]}